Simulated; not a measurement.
{"formula": "Ti2Ir2BiAs", "space_group": "Pm", "property": "point defect", "of": {"defect": "O on As's site", "site": ["As", "1b", 0.1202, 0.5, 0.8783]}, "method": {"name": "r²SCAN supercell at one k-point, searched from several starting structures in PBEsol, corrected for its size, and set against HSE06's band edges", "program": "VASP 6.6.1, with our DFT code for the band edges and the permittivity, and pydefect 0.10.1 for the correction"}, "notes": ["This method has missed carriers that trap themselves on low-spin Co in its oxides, so it may miss one on Ir here, and a level near a band edge may in truth be deeper.", "The remaining notes are on the crystal's structure and ground state.", "With spin–orbit coupling a gap in r²SCAN is usually too narrow, so it needn't be nearer the real one than the gap without."], "caution": "Some of these results are doubtful; see the notes after them.", "structure": {"cell": {"a": 10.539, "b": 4.289, "c": 10.606, "beta": 109.55}, "sites": [["Ti", "1a", 0, 0, 0], ["Ti", "1a", 0.2403, 0, 0.7553], ["Ti", "1a", 0.489, 0, 0.5099], ["Ti", "1a", 0.748, 0, 0.2739], ["Ti", "1b", 0.1194, 0.5, 0.3985], ["Ti", "1b", 0.3729, 0.5, 0.1353], ["Ti", "1b", 0.6128, 0.5, 0.8787], ["Ti", "1b", 0.8736, 0.5, 0.635], ["Ir", "1a", 0.0018, 0, 0.7563], ["Ir", "1a", 0.238, 0, 0.5174], ["Ir", "1a", 0.5071, 0, 0.2729], ["Ir", "1a", 0.7437, 0, 0.0078], ["Ir", "1b", 0.1239, 0.5, 0.1172], ["Ir", "1b", 0.3595, 0.5, 0.8732], ["Ir", "1b", 0.604, 0.5, 0.6242], ["Ir", "1b", 0.8728, 0.5, 0.4009], ["Bi", "1a", 0.2441, 0, 0.2622], ["Bi", "1a", 0.4926, 0, 0.0118], ["Bi", "1a", 0.7433, 0, 0.7555], ["Bi", "1b", 0.8746, 0.5, 0.1407], ["As", "1a", 0.9938, 0, 0.5134], ["As", "1b", 0.1202, 0.5, 0.8783], ["As", "1b", 0.3651, 0.5, 0.6342], ["As", "1b", 0.6203, 0.5, 0.39]], "relaxed_in": "r²SCAN", "starting_structure": "a calculated one from the Open Quantum Materials Database"}, "values": {"host_band_gap_eV": 1.24, "stable_charges": [0, -1, -2, -3], "further_charges_may_be_stable": true, "transition_levels": [{"charges": "0/-1", "above_valence_band_eV": 0.17, "below_conduction_band_eV": 1.07, "kind": "probably a shallow acceptor"}, {"charges": "-1/-2", "above_valence_band_eV": 0.82, "below_conduction_band_eV": 0.42}, {"charges": "-2/-3", "above_valence_band_eV": 0.85, "below_conduction_band_eV": 0.4}], "formation_energy_with_fermi_level_at_valence_band_top_eV": {"0": 5.89, "-1": 6.07, "-2": 6.89, "-3": 7.74}, "formation_energy_with_fermi_level_in_mid_gap_eV": 5.45, "growth_for_these_energies": {"favours_the_defect": "most", "chemical_potentials_from_elements_at_0_K_eV": {"O": -4.51, "As": -0.99}, "in_equilibrium_with": ["the phases into which the crystal would decompose, in its place", "solid TiIr from OQMD", "solid TiIrAs (structure by analogy)", "solid Ti₃Ir₄ (structure by analogy)", "solid Ti₂O₃ from the Materials Project"]}, "unpaired_electrons": {"0": 1, "-1": 0, "-2": 1, "-3": 0}, "capture_of_a_carrier": {"charge_before": -2, "captures": "hole", "zero_phonon_line_eV": 0.82, "relaxation_energy_eV": 0.31, "mean_phonon_energy_meV": null, "huang_rhys_factor": null, "classical_barrier_to_nonradiative_capture_eV": null, "emission_peak_if_radiative_eV": 0.52, "emission_width_at_300_K_eV": 0.3}}, "ground_state": {"method": "r²SCAN", "program": "our DFT code", "energy_above_hull_meV_per_atom": 69, "magnetic_order": "none"}, "notes_on_the_results": {"notes": ["Charges from +1 to −3 were calculated, in a supercell of 72 atoms whose images lie 10.5 Å apart. There, at one mean-value k-point, away from Γ, VASP relaxed 26 defect structures with PBEsol, and then, with r²SCAN, the best at each charge that the defect held. A relaxation stops, often at its first step in the second functional, once it is predicted to gain under 4 meV more in the first or 8 meV in the second, and that gain is counted. One that runs out of steps may have up to 50 meV left. The size correction (after Kumagai and Oba) uses a static permittivity of 27. Of three sites it is on the one that is lowest at a charge of +1, by 0.60 and 0.66 eV in PBEsol. Its other charges were started only there, and on another site its levels may differ. Of the four sites that As has, only three were calculated.", "Aligned by the mean electrostatic potential, HSE06's valence-band top lies 0.22 eV below r²SCAN's, and its conduction-band bottom 0.18 eV above r²SCAN's, whose gap is 0.85 eV with the supercell's settings. These values leave out spin–orbit coupling, which narrows the ground state's gap by 0.12 eV. Unless it is said below, a deep level stays put while those edges move, so its depth changes by that edge's shift.", "No positive state was found to be stable in the gap (though the crossing (+1/0) lies only 0.12 eV inside the valence band). At a charge of 0 the hole has a wide orbital made of the band's own states, so that hole's energy is counted from the valence-band top, and moves with it from r²SCAN to HSE06.", "At a charge of 0, with one unpaired electron and 66% of the atoms' spin on four Ti, it has 3 Ti at 1.84 to 2.95 Å and 2 Ir at 2.29 to 2.46 Å, where As had 4 Ir at 2.52 to 2.60 Å and 5 Ti at 3.00 Å (of which 2 Ti are now 3.58 to 3.70 Å away and 2 Ir are now 3.04 to 3.82 Å away), and lies 1.3 Å off the site. At a charge of −1, it has 3 Ti at 1.83 to 2.93 Å and 2 Ir at 2.29 to 2.48 Å, where As had 4 Ir at 2.52 to 2.60 Å and 5 Ti at 3.00 Å (of which 2 Ti are now 3.61 to 3.74 Å away and 2 Ir are now 3.05 to 3.82 Å away), and lies 1.4 Å off the site. At a charge of −2, with one unpaired electron and 54% of the atoms' spin on three Ti, it has 3 Ti at 1.95 to 3.08 Å and 1 Ir at 2.10 Å, where As had 4 Ir at 2.52 to 2.60 Å and 5 Ti at 3.00 Å (of which 2 Ti are now 4.34 Å away and 3 Ir are now 3.14 to 4.08 Å away), and lies 1.7 Å off the site. At a charge of −3, it has 3 Ti at 1.94 to 3.01 Å and 1 Ir at 2.10 Å, where As had 4 Ir at 2.52 to 2.60 Å and 5 Ti at 3.00 Å (of which 2 Ti are now 4.33 Å away and 3 Ir are now 3.14 to 4.07 Å away), and lies 1.7 Å off the site.", "At a charge of +1 it or the atoms near it can rearrange, but the best such structure that was found misses being stable by 0.12 eV where it comes nearest: it has 3 Ti at 1.91 to 3.15 Å and 2 Ir at 2.12 to 2.23 Å, where As had 4 Ir at 2.52 to 2.60 Å and 5 Ti at 3.00 Å (of which 2 Ti are now 3.62 to 4.35 Å away and 2 Ir are now 3.27 to 3.89 Å away), and lies 1.4 Å off the site.", "These energies put the crystal 69 meV per atom above its competing phases of other formulas, so it is taken as level with them, which narrows the chemical potentials' range or fixes them.", "At a charge of −2 the defect can capture a hole from the valence-band top, which frees 0.82 eV. The atoms then rearrange, by 12.1 amu^½ Å in mass-weighted distance, and give 0.31 eV to phonons, so the emission peaks at 0.52 eV. An atom moves by 1.5 Å or more, so that distance is too long if a like site lies nearer. By the forces that set off that motion, the phonons' mean energy is 12 meV, and so the Huang–Rhys factor is 25. That makes the band 0.14 eV wide at half its height in the cold, and 0.30 eV at 300 K. The two states' parabolas cross 0.22 eV up, which is the classical barrier to capture without light. Any error in HSE06's gap passes into these energies. One pair of parabolas doesn't describe so long a move, so the phonons' energy, the Huang–Rhys factor and the barrier can't be trusted. In our tests in GaN, this method's emission peaks were 0.15 to 0.9 eV too low.", "The charge +1 would be stable if its energy weren't taken to move with the valence-band top from r²SCAN to HSE06. In our runs HSE06 gave about two thirds of such defects a positive charge, so any level near that band may be wrong, and +1 may be stable.", "These numbers aren't settled, and are only for information. With the Fermi level at the valence-band top, the formation energy came out at 6.01 eV at a charge of +1.", "O₂ is taken as no richer than at 1000 K and 1 bar, and all else is at 0 K. No growth is in equilibrium with so unstable a crystal. Its own atoms' chemical potentials are on average 0.07 eV higher than those that are used, and one element's may be many times that, which would shift the formation energies, but not the levels.", "The level (0/−1) is probably shallow, since nearly all of its depth is the correction for the cell's size. The charge −2 is stable by only 0.01 eV, which is within this method's error, so it may not be stable at all. Only the nearest neighbours are listed, so longer bonds may be left out.", "The remaining notes are on the crystal's structure and ground state.", "The ground state's band edges weren't searched for again with spin–orbit coupling, so its gap with that may be too wide.", "Spin–orbit coupling narrows the gap in r²SCAN little, if at all. In our tests on such compounds of Pb, Bi or Po, that gap was typically 20 to 30% narrower than HSE06's, which may itself be too wide."], "on_the_method": {"known_error": "Twenty donors' levels were 0.15 eV from measured ones on average, but the seven deeper than 0.1 eV were 0.4 off and the worst 1.4; formation energies were 0.5 eV off for Schottky and Frenkel pairs, nearly all in halides, and a like calculation of neutral oxygen vacancies was 0.8 eV off."}}, "run_times": {"this_property": ["Our DFT code, r²SCAN single point (24 atoms, 24 k-points): 58 s on 4 vCPUs (Intel Xeon).", "Our DFT code, HSE06 single point with band energies (24 atoms, 48 k-points, bands at 1 k-point): 7.2 min on 32 vCPUs (Intel Xeon).", "Our DFT code, r²SCAN single point with band energies (24 atoms, 48 k-points, bands at 4 k-points): 12 s on 16 vCPUs (AMD EPYC).", "Our DFT code, r²SCAN DFPT Γ-point phonons, permittivity and Born charges with their ground state (24 atoms, 63 k-points, 250-point k-mesh for the density and further k-points of its own for the field's response): 12 min on 16 vCPUs (AMD EPYC).", "pydefect, finite-size charge corrections, 28 runs: 2 to 4 s each on 4 vCPUs (AMD EPYC), summing to 75 s.", "Its runs, timed or not, include those on the perfect crystal, and any on an element, but not those behind its hull of competing phases."]}}